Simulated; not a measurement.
{"formula": "C30H16N4", "space_group": "P-1", "property": "orbital make-up of the electronic states", "method": {"name": "r²SCAN+rVV10, with Löwdin's projections of the states", "program": "our DFT code", "known_error": "In our tests on 61 crystals, our DFT code and VASP agreed within 0.05 eV on a centre and 1 point on a share nine times in ten, but another choice of orbitals often changes a share by 10 to 60% of itself, and typically moves a centre by 0.1 eV, or by 0.3 for an early metal's d and 0.7 for a metal's p."}, "notes": ["Our DFT code projects the states on free atoms' orbitals, made orthogonal by Löwdin's method, and our own script averages over energy, so counts and shares are approximate.", "A shell's centre is the mean energy of the middle 80% of its filled states, over all its element's atoms, and its marks are the means around their 10% and 90% points. Its count includes its share of the bonds, so a formally empty shell has one too.", "Energies are from the valence-band top, and states are counted down to −12 eV. A shell may have gaps between its marks, so its centre is a mean and needn't be a level. Weight in a distant band can pull a mark far out, and the centre too.", "The shares of the highest filled and the lowest empty state are means over any states that are degenerate with them. Those within 0.3 eV can differ, since a flatter band nearby can outweigh that state.", "The rest of the states lies in shells that aren't named, such as most elements' outer s, or in no orbital, as between the atoms."], "caution": "Some of these results are doubtful; see the notes after them.", "values": {"filled_shells": {"C 2p": {"electrons_per_atom": 2.8, "centre_eV": -5.21, "lower_mark_eV": -10.1, "upper_mark_eV": -1.6}, "H 1s": {"electrons_per_atom": 0.7, "centre_eV": -6.09, "lower_mark_eV": -10.0, "upper_mark_eV": -3.2}, "N 2p": {"electrons_per_atom": 3.5, "centre_eV": -3.94, "lower_mark_eV": -5.0, "upper_mark_eV": -2.5}}, "shares_within_0.3_eV_of_the_valence_band_top_percent": {"C 2p": 98, "N 2p": 2, "the rest": 1}, "shares_within_0.3_eV_of_the_conduction_band_bottom_percent": {"C 2p": 74, "N 2p": 24, "the rest": 1}, "shares_of_the_highest_filled_state_percent": {"C 2p": 97, "N 2p": 2, "the rest": 1}, "shares_of_the_lowest_empty_state_percent": {"C 2p": 71, "N 2p": 27, "the rest": 1}}, "structure": {"cell": {"a": 7.006, "b": 7.806, "c": 9.16, "alpha": 79.97, "beta": 89.99, "gamma": 86.08}, "sites": [["C", "2i", 0.0064, 0.4442, 0.3613], ["C", "2i", 0.0448, 0.6679, 0.5173], ["C", "2i", 0.0536, 0.6169, 0.3742], ["C", "2i", 0.1072, 0.7329, 0.2503], ["C", "2i", 0.1199, 0.6889, 0.1069], ["C", "2i", 0.1517, 0.9047, 0.26], ["C", "2i", 0.3043, 0.0197, 0.7389], ["C", "2i", 0.3051, 0.0736, 0.8773], ["C", "2i", 0.3559, 0.1298, 0.6131], ["C", "2i", 0.3583, 0.2372, 0.8883], ["C", "2i", 0.4146, 0.3516, 0.7618], ["C", "2i", 0.4141, 0.2981, 0.6206], ["C", "2i", 0.4723, 0.5198, 0.7724], ["C", "2i", 0.471, 0.4168, 0.4922], ["C", "2i", 0.4707, 0.3697, 0.3487], ["H", "2i", 0.0112, 0.4042, 0.2536], ["H", "2i", 0.079, 0.7987, 0.5275], ["H", "2i", 0.2603, 0.8907, 0.7323], ["H", "2i", 0.2633, -0.0137, 0.9751], ["H", "2i", 0.3507, 0.0862, 0.5074], ["H", "2i", 0.3552, 0.2802, 0.9948], ["H", "2i", 0.4236, 0.2445, 0.3346], ["H", "2i", 0.4687, 0.5593, 0.8801], ["N", "2i", 0.1331, 0.6588, 0.9877], ["N", "2i", 0.1868, 0.0461, 0.2668]], "relaxed_in": "r²SCAN+rVV10", "starting_structure": "a measured one from the Crystallography Open Database"}, "ground_state": {"method": "r²SCAN+rVV10", "program": "our DFT code", "energy_above_hull_meV_per_atom": 270, "magnetic_order": "none"}, "notes_on_the_results": {"notes": ["What a shell has below the lowest energy that is counted, as in the 2s bands of N, O and F, is left out, so its count can be short. That limit may run through a band here, so the marks and centres of C 2p and H 1s may depend on it.", "The remaining notes are on the crystal's structure and ground state.", "In our tests on crystals of molecules, so narrow a gap in r²SCAN+rVV10 was typically 25 to 40% narrower than HSE06's, which may itself be too narrow."]}, "run_times": {"this_property": ["Our DFT code, r²SCAN+rVV10 single point with density of states (50 atoms, 80 k-points, 384-point k-mesh for the density of states): 65 s on 16 vCPUs (AMD EPYC)."]}}